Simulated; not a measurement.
{"formula": "BaCaTe2", "space_group": "R-3m", "property": "refractive index and optical absorption", "method": {"name": "r²SCAN+rVV10 by independent particles, moved to HSE06's gap, without excitons, local fields, phonons or spin–orbit coupling", "program": "dft", "known_error": "In our tests on 54 crystals with direct gaps over 1.2 eV, it missed the refractive index measured below the gap by 3% on average, while Abbe numbers were about a quarter too high, and absorption near the edge was often only half the measured."}, "notes": ["The onsets share the error of HSE06's gap. In our tests on 150 semiconductors to which it gave 1 to 4 eV, HSE06 missed the measured gap by 0.3 eV on average, and was up to about 1 eV too narrow in ionic ones.", "Coordinates of k are in the reciprocal axes of the conventional cell.", "The remaining notes are on the crystal's structure and ground state.", "The gap in r²SCAN+rVV10 is typically 20 to 30% too narrow, by our tests.", "With spin–orbit coupling a gap in r²SCAN+rVV10 is usually too narrow, so it needn't be nearer the real one than the gap without."], "caution": "Some of these results are doubtful; see the notes after them.", "values": {"refractive_index_at_long_wavelengths": 2.39, "electronic_permittivity": 5.71, "refractive_index_at_589_nm": 2.59, "refractive_index_at_589_nm_by_polarisation": {"across c": 2.58, "along c": 2.61}, "birefringence_at_long_wavelengths": 0.017, "birefringence_at_589_nm": 0.032, "abbe_number": null, "onset_of_direct_absorption_at_1_per_μm_eV": 2.94, "onset_above_band_gap_eV": 0.79, "onset_of_direct_absorption_at_10_per_μm_eV": 3.09, "direct_absorption_at_589_nm_per_μm": 0, "efficiency_of_an_ideal_solar_cell_0.5_μm_thick_by_direct_absorption_percent": 3.6}, "structure": {"cell": {"a": 4.718, "c": 23.214}, "sites": [["Ba", "3a", 0, 0, 0], ["Ca", "3b", 0, 0, 0.5], ["Te", "6c", 0, 0, 0.2415]], "relaxed_in": "r²SCAN+rVV10", "starting_structure": "a calculated one from the Alexandria database"}, "ground_state": {"method": "r²SCAN+rVV10", "program": "dft", "energy_above_hull_meV_per_atom": 25, "magnetic_order": "none"}, "notes_on_the_results": {"notes": ["Every transition is moved up by 0.45 eV, which makes the least direct gap 2.94 eV, as in HSE06. The band gap in HSE06 is 2.15 eV, and without phonons nothing is absorbed between the two.", "The transition across r²SCAN+rVV10's least direct gap, at the zone-boundary point k = (0, 0.5, 1), is allowed: its Kane energy 2|p|²/m is 2.06 eV, as a mean over polarisations (0.98 across c and 4.2 along c). Another strong transition lies only 0.13 eV higher, and isn't counted.", "Up to 10 eV, the mean ε₂, smoothed, has peaks of 9.9 at 5.8 eV and 1.9 at 9.4 eV.", "The mean index rises by 0.1989 from 656 to 486 nm, for an Abbe number of 8.0, which doesn't count, since with phonons the crystal would absorb some of that light across its indirect gap.", "Sunlight (AM1.5G) offers 11.4 mA/cm² above the band gap of 2.15 eV, of which a film 500 nm thick on a mirror, with no reflection at its front, absorbs 2.2 by direct transitions. With only the radiative loss of a perfect absorber with that gap, a film's efficiency would be 3.6%. With so indirect a gap a real film also absorbs with a phonon's help, as silicon does, and could be far more efficient.", "Spin–orbit coupling, which is left out, narrows the least direct gap by 0.21 eV, and may move the onsets by as much."]}, "run_times": {"this_property": ["HSE06 single point (4 atoms, 64 k-points): 6 s on 16 vCPUs (AMD EPYC).", "r²SCAN+rVV10 single point with independent-particle optics, 2 runs (4 atoms, 108 k-points): 10 s (1 k-point for the optics, 20 empty bands) and 1.9 min (36 empty bands) on 4 vCPUs (AMD EPYC).", "Together these used 10 vCPU-minutes."]}}